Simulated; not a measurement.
{"material": "amorphous Si₇₉Mg₁₃Al₈ oxide", "nominal_atomic_percent": {"Al": 2.83, "Mg": 4.59, "O": 64.66, "Si": 27.92}, "how_its_cells_were_made": "The learned potential PET-MAD-S 1.6 cooled 6 melts of about 100 atoms (starting temperature 4100 to 4300 K) at 91 to 95 K/ps, with its pressure corrected to DFT's, to 45% of their starting temperature, and then to 300 K in a few ps. VASP, in r²SCAN+rVV10 without spin, then relaxed each glass's atoms and volume at 0 K. Springs kept the hot anions from pairing. So fast a quench leaves more disorder than a real glass has, and the composition may really crystallise or unmix.", "cell": "Number 2 of 6. One cell's values scatter about the glass's.", "atoms_in_the_cell": {"Al": 4, "Mg": 4, "O": 66, "Si": 28}, "structure": {"method": "A learned potential's quench, last relaxed in r²SCAN+rVV10 by our DFT code.", "cubic_cell_side_angstrom": 10.995, "positions_angstrom": {"Al": [[5.49, 0.49, 2.19], [10.9, 4.27, 10.44], [1.04, 6.1, 7.58], [2.33, 2.46, 0.62]], "Mg": [[10.31, 2.0, 1.26], [5.8, 1.42, 5.35], [7.04, 3.33, 6.84], [4.68, 3.79, 7.98]], "O": [[9.31, 0.9, 2.9], [4.42, 6.49, 2.63], [7.37, 0.66, 9.4], [3.72, 10.52, 5.84], [5.43, 6.99, 0.22], [2.8, 5.99, 7.66], [2.91, 8.3, 1.51], [3.95, 8.82, 3.83], [3.27, 9.78, 10.26], [2.01, 3.53, 6.36], [8.74, 4.2, 3.14], [1.31, 10.21, 0.96], [2.83, 2.65, 4.04], [3.85, 3.47, 0.52], [6.28, 2.9, 8.54], [4.74, 4.91, 9.67], [0.5, 1.45, 4.32], [3.95, 4.81, 4.97], [9.79, 10.62, 5.09], [8.65, 7.17, 4.25], [1.09, 10.18, 6.19], [5.25, 0.13, 3.93], [10.38, 4.04, 1.25], [0.57, 4.51, 8.4], [9.45, 1.0, 8.0], [0.51, 7.33, 8.64], [9.99, 8.65, 6.76], [4.08, 10.72, 1.49], [2.78, 0.13, 8.1], [6.38, 2.53, 0.07], [6.39, 6.06, 4.68], [2.95, 6.1, 10.55], [7.84, 9.77, 7.64], [5.23, 2.22, 2.3], [8.92, 7.76, 9.01], [10.98, 5.64, 3.46], [7.16, 1.17, 6.73], [4.64, 7.48, 8.78], [7.78, 7.24, 6.71], [4.57, 7.14, 6.12], [9.74, 10.88, 0.78], [8.81, 9.11, 2.5], [1.64, 3.95, 10.89], [6.87, 7.31, 2.27], [2.55, 0.07, 3.58], [2.93, 3.51, 8.84], [10.18, 5.83, 10.33], [6.0, 4.75, 1.54], [0.83, 1.93, 8.08], [2.41, 1.24, 10.46], [9.25, 6.49, 1.81], [4.42, 2.54, 6.25], [7.11, 0.01, 1.73], [0.16, 8.35, 4.43], [4.81, 0.94, 9.59], [10.4, 2.44, 10.22], [8.47, 4.83, 5.69], [0.11, 10.87, 9.65], [2.15, 6.91, 3.74], [6.85, 3.03, 4.8], [10.61, 8.49, 10.85], [5.79, 4.9, 6.88], [9.31, 2.41, 5.07], [2.75, 8.59, 7.32], [1.37, 1.94, 1.97], [0.63, 6.24, 5.92]], "Si": [[3.86, 10.35, 4.25], [8.4, 7.55, 2.69], [2.55, 10.11, 6.89], [3.34, 0.28, 9.59], [9.95, 1.08, 4.43], [6.21, 1.76, 9.64], [5.15, 5.69, 5.65], [7.83, 6.34, 5.38], [8.63, 10.63, 1.99], [8.31, 3.6, 4.56], [3.69, 7.3, 7.46], [3.32, 7.63, 2.93], [4.48, 6.5, 10.04], [5.71, 6.35, 1.69], [1.57, 3.33, 7.89], [10.66, 1.31, 9.02], [1.85, 1.51, 3.48], [3.14, 4.48, 10.25], [10.78, 9.41, 5.6], [10.99, 10.03, 0.04], [9.9, 5.11, 2.38], [7.93, 0.38, 7.89], [5.44, 3.29, 1.14], [0.69, 6.77, 4.42], [10.33, 7.31, 9.72], [3.33, 3.37, 5.4], [8.62, 8.36, 7.55], [2.92, 9.78, 0.86]]}}, "density": {"method": "The volume that VASP's r²SCAN+rVV10 gave after the learned potential's quench.", "known_error": "It was 4% from the measured density (root mean square) in 45 oxide glasses and dense films.", "g_per_cm3": 2.56}, "thermal_conductivity": {"method": "Calculated by the harmonic theory of Allen and Feldman, in r²SCAN+rVV10 without spin, by our plane-wave PAW DFT code. That relaxed the cell's atoms again at its volume, to 0.003 eV/Å, and found its force constants by perturbation theory, at 500 eV and Γ. They were interpolated to 4×4×4 wavevectors, with the long-ranged forces of the Born charges. A mode's diffusivity sums its couplings to the others by the heat flux, and we gave that sum's delta function a Gaussian's standard deviation of 1.5 meV, which is four spacings of the lower half of the modes. The modes have Bose–Einstein statistics, and the structure is frozen at every temperature. Anharmonicity, the long free paths of sound waves, any electrons' heat and a film's interfaces are left out.", "known_error": "It usually reads low, and it failed its check on films. For about 55 bulk oxide glasses at room temperature, it gave a median 0.8 of the measured value, and 0.65 to 1.1 for eight in ten. About a quarter of those were measured as diffusivities, which we multiplied by our own heat capacities. For 19 oxide and nitride films the median was 0.8 too, but that range was 0.5 to 1.6, and it predicted the changes between one laboratory's films no better than assuming none. In–Zn and In–Ga–Zn oxides read 0.45 to 0.75, and no oxide of Hf or Zr could be checked. Other temperatures are nearly unchecked, and the cold values can be much lower still, as Si₃N₄'s was at 100 K.", "at_300_k_w_per_m_k": 1.02, "along_x_y_and_z_at_300_k_w_per_m_k": [0.894, 1.14, 1.02], "by_temperature_w_per_m_k": {"100 K": 0.466, "150 K": 0.678, "200 K": 0.828, "250 K": 0.936, "300 K": 1.02, "400 K": 1.13, "500 K": 1.2, "600 K": 1.24}}, "dielectric_response": {"method": "Perturbation theory in r²SCAN+rVV10 by our DFT code, on a shifted 2×2×2 mesh, with the ions' part from the harmonic modes at Γ. One soft mode can dominate that part in a cell.", "known_error": "These weren't themselves checked against measurements. In 356 oxide cells both constants were a median 2% above those of a method in VASP, whose static constant erred by about 25% against measured oxides. That one was 1.6 to 1.8 times too high for five of nine films with much La or Zr, and only 0.4 to 0.6 of the four highest measured constants, those of Nb₂O₅, SrTa₂O₆, LaLuO₃ and a bismuth borate.", "electronic_dielectric_constant": 2.36, "static_dielectric_constant": 4.87, "mean_born_charges_e": {"Al": 2.72, "Mg": 2.02, "O": -1.66, "Si": 3.23}}, "run_times": ["r²SCAN+rVV10 relaxation, perturbation theory with a field and Allen–Feldman sums in our DFT code (102 atoms): 424 s on 16 vCPUs (AMD EPYC)."]}